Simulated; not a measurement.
{"formula": "LaAu6Al3", "space_group": "P1", "property": "Mössbauer parameters", "of": {"nucleus": "197Au"}, "method": {"name": "r²SCAN", "program": "dft", "known_error": "Those of linear gold(I) were 11 to 38% too small, and those of square-planar gold(III) up to 1.9 mm/s off, most of all where the measured one is near zero."}, "notes": ["Spin–orbit coupling is left out, which can move the gradients at and beside Au. In our tests it moved some heavy elements' by next to nothing, and Bi's in Bi₂Se₃ by over half.", "Where the asymmetry is near 1, the signs and Vzz's axis say little.", "The line was fitted to shifts from −1.47 to +2.45 mm/s, so one outside that range may be further off."], "structure": {"cell": {"a": 5.222, "b": 6.029, "c": 7.057, "alpha": 66.91, "beta": 77.78, "gamma": 74.6}, "sites": [["La", "1a", 0, 0, 0], ["Au", "1a", 0.0366, 0.0128, 0.4907], ["Au", "1a", 0.1577, 0.5462, 0.8399], ["Au", "1a", 0.5342, 0.1426, 0.7411], ["Au", "1a", 0.5761, 0.9848, 0.3748], ["Au", "1a", 0.7303, 0.4768, 0.1794], ["Au", "1a", 0.9196, 0.4979, 0.5273], ["Al", "1a", 0.2599, 0.3825, 0.2135], ["Al", "1a", 0.3901, 0.6056, 0.4624], ["Al", "1a", 0.6111, 0.678, 0.8087]], "relaxed_in": "r²SCAN", "starting_structure": "a calculated one from the Alexandria database"}, "values": {"sites": {"Au1": {"isomer_shift_mm_per_s": null, "quadrupole_splitting_mm_per_s": -1.16, "Vzz_1e21_V_per_m2": -9.6, "asymmetry": 0.94, "Vzz_axis": "towards a neighbouring Au"}, "Au2": {"isomer_shift_mm_per_s": null, "quadrupole_splitting_mm_per_s": 1.89, "Vzz_1e21_V_per_m2": 16.8, "asymmetry": 0.61, "Vzz_axis": "at 64° to its shortest bond (to Al)"}, "Au3": {"isomer_shift_mm_per_s": null, "quadrupole_splitting_mm_per_s": 2.78, "Vzz_1e21_V_per_m2": 24.7, "asymmetry": 0.63, "Vzz_axis": "at 85° to its shortest bond (to Al)"}, "Au4": {"isomer_shift_mm_per_s": null, "quadrupole_splitting_mm_per_s": 2.44, "Vzz_1e21_V_per_m2": 22.2, "asymmetry": 0.47, "Vzz_axis": "at 87° to its shortest bond (to Al)"}, "Au5": {"isomer_shift_mm_per_s": null, "quadrupole_splitting_mm_per_s": 1.56, "Vzz_1e21_V_per_m2": 14.6, "asymmetry": 0.2, "Vzz_axis": "at 69° to its shortest bond (to Al)"}, "Au6": {"isomer_shift_mm_per_s": null, "quadrupole_splitting_mm_per_s": 1.32, "Vzz_1e21_V_per_m2": 10.9, "asymmetry": 0.96, "Vzz_axis": "at 60° to its shortest bond (to Al)"}}}, "ground_state": {"method": "r²SCAN", "program": "dft", "energy_above_hull_meV_per_atom": 46, "magnetic_order": "none"}, "notes_on_the_results": {"notes": ["The parameters are for atoms at rest. Velocities are for the γ ray of 77.3 keV. The splitting has the sign of eQVzz, for the ground level's tabulated quadrupole moment Q of +547 mb (Stone, IAEA, INDC(NDS)-0833, 2021). A site's number counts its element's sites in the structure's order.", "At Au1 the isomer shift comes out as +1.76 mm/s.", "At Au2 the isomer shift comes out as +4.24 mm/s.", "At Au3 the isomer shift comes out as +5.30 mm/s.", "At Au4 the isomer shift comes out as +4.28 mm/s.", "At Au5 the isomer shift comes out as +3.63 mm/s.", "At Au6 the isomer shift comes out as +2.52 mm/s.", "By Löwdin's projections in the DFT code, Au2's d orbitals hold 9.59 electrons, and dxy + dx²−y² − (dxz + dyz)/2 − dz² is −0.06, with z along the axis of Vzz; Au3's d orbitals hold 9.64 electrons, and dxy + dx²−y² − (dxz + dyz)/2 − dz² is −0.02, with z along the axis of Vzz; Au4's d orbitals hold 9.64 electrons, and dxy + dx²−y² − (dxz + dyz)/2 − dz² is −0.05, with z along the axis of Vzz. These counts move charge from anions to cations, so they compare only between sites with like neighbours, and to about 0.03 electron. A positive imbalance makes Vzz more positive, but uneven p orbitals, which aren't counted, often outweigh it.", "The isomer shift is against a source in Pt, from the density at the nucleus by a straight line that is fitted to the measured shifts of 12 sites. It misses those by nearly a fifth of their range, so the shift isn't given as a value."]}, "run_times": {"this_property": ["r²SCAN single point with electric field gradients (10 atoms, 2,112 k-points): 3.3 min on 16 vCPUs (Intel Xeon).", "r²SCAN single point with electric field gradients on a coarser k-mesh as a check (10 atoms, 960 k-points): 49 s on 16 vCPUs (Intel Xeon).", "r²SCAN single point (10 atoms, 480 k-points): 38 s on 16 vCPUs (AMD EPYC).", "Together these used 76 vCPU-minutes."]}}